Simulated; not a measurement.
{"step": "Al(C2H5)2(Cp)* → Al(C2H5)2* + (Cp)*", "abbreviations": {"Cp": "cyclopentadienyl, C5H5"}, "face": "RuAl(100)", "about": "Part of a network of reactions for the thermal atomic layer deposition of RuAl on itself. The slab was cut from the crystal at rev-vdW-DF2's lattice (a = 2.993 Å), and is 8.8 Å thick, with its lowest 57% of atoms held and Al outermost. In rev-vdW-DF2 it had the lowest surface energy of 8 endings of 5 low-index faces that aren't polar, each in its smallest cell, at chemical potentials midway between those of the film's equilibria with its two neighbouring solids. In rev-vdW-DF2's tests of this slab with Cl, CO and an adatom, a finer k-mesh than the energies' moved an energy of adsorption by up to 0.02 eV (0.9%), a wider cell (where the site was the same) by 0.02 eV (0.9%), and more held layers by 0.02 eV (1.2%), where the percentages are of those energies' mean size.", "method": "Plane-wave PAW DFT in our DFT code. rev-vdW-DF2 made the structures and vibrations, from starts that learned potentials proposed, and r²SCAN+rVV10, optB88-vdW and RPBE are single points on those structures. optB88-vdW is close kin to rev-vdW-DF2, so their agreement shows little, and RPBE has no dispersion, so it binds large fragments too weakly. A star marks what is adsorbed. Each fragment is alone in its cell on a clean face, where a film that grows is crowded and rough. Energies are electronic, with no zero-point energy unless they say so. The slab is Al72Ru54, with its lowest 72 atoms held, in a cell of 1.61 nm² by 27.5 Å, with a dipole correction. Its k-mesh is 2×2 shifted for structures and 3×3 for energies, which are extrapolated from a Gaussian smearing of 0.2 eV. Each energy had a search for lower electronic states. rev-vdW-DF2's also tested for a magnet, and the other methods have spin only where it found one. Wavenumbers are with the slab held still, so by the reduced mass the stretch of a bond to one of its atoms is too low, by up to about half where that atom is much the lighter. Reactants and products are each at their lowest found, and apart, from runs that aren't among those timed here. Free molecules and solids were relaxed in rev-vdW-DF2 too, in cells and meshes of their own, and each method has one cutoff for them and the slab. Atoms count as bonded within 1.22 times the sum of their covalent radii plus 0.1 Å, and hollows of different stacking aren't told apart.", "search": "The learned potential PET-MAD began 32 scans, and refined the lowest, which it also tried at 24 other places. Another learned potential climbed from 32 copies of the lowest tops. DFT tried 3 of the lowest paths, and a lower one may exist. Moves between sites and conformers are taken to be faster than the step. One calculator jumped between all these structures, which is the likely cause of any warning on its trajectory's energy.", "known_errors": ["Against 15 barriers of small molecules on Ru, Rh, Ir and NiAl, derived from measurements (three are those of functionals that match molecular beams, one of them RPBE), the mean absolute error was 0.41 eV (46% of the mean size) in rev-vdW-DF2, 0.50 (55%) in r²SCAN+rVV10, 0.35 (39%) in optB88-vdW and 0.16 (18%) in RPBE. On average rev-vdW-DF2 put the 7 from the gas 0.56 eV (77%) too low, the 5 splittings on the surface 0.29 eV (31%) too low and the 3 recombinations 0.28 eV (22%) too high. In rev-vdW-DF2, 29 differences between them of over 0.2 eV (0.87 on average) were 58% off, and 86% had the right sign. So rev-vdW-DF2 missed our pass mark (0.2 eV and 25%, with differences under 50% off and 85% right in sign). RPBE met it. Trends between faces are barely tested. No measured case had a halogen, a precursor or a large ligand, or was on Mo or a silicide.", "In all 26 whole reactions that were checked against tabulated enthalpies (of metal halides, carbonyls and RuO₄), all four methods put the way from the gaseous precursor to the film too far uphill, by a mean 1.6 to 1.9 eV a molecule (47% to 57% of the mean size). Their spread doesn't show this error, and how it's shared among the steps is unknown.", "A random 162 steps were searched again on PET-MAD alone, about three times as hard and from another seed. In rev-vdW-DF2 its top was over 0.1 eV lower (about 14% of a typical barrier) in 24, and that much higher in 11. Only 10 of the lower ones were converged saddles that lead to the products, and those were at most 0.5 eV lower.", "As a test of the program alone, VASP made r²SCAN+rVV10 single points on the same structures for 1099 steps of smaller fragments without spin. Its barriers differed from our DFT code's by a mean 0.004 eV (0.6% of their mean size), and by at most 0.03."], "outcome": "The top is a saddle that was converged on DFT's forces, with a negative curvature along its mode. DFT relaxations from its two sides gave the structures before and after it. Those could stop at 0.05 eV/Å, so either may be a shelf and no true minimum.", "top_above_the_reactants_eV": {"r²SCAN+rVV10": 0.35, "optB88-vdW": 0.45, "RPBE": 0.37}, "top_above_the_free_molecule_eV": {"r²SCAN+rVV10": -1.42, "optB88-vdW": -1.41, "RPBE": 0.16, "signs": "differ, but only by RPBE's"}, "reaction_energy_eV": {"rev-vdW-DF2": 0.17, "r²SCAN+rVV10": 0.16, "optB88-vdW": 0.19, "RPBE": -0.15, "range": "0.34 eV, 203% of their mean size (0.03 eV without RPBE)", "signs": "differ, but only by RPBE's"}, "rates": {"about": "By transition-state theory, at kT/h over the highest in free energy of the top and the two sides, with no tunnelling, diffusion or count of equivalent paths. Where two fragments meet, a constant is per site, and is to be multiplied by both coverages. The adsorbate's atoms vibrate harmonically on a rigid slab, with imaginary modes and those under 50 cm⁻¹ raised to that, which understates the entropy of what is loosely bound.", "°C": [200, 300, 400], "forward": {"rev-vdW-DF2_zero_point_change_to_the_top_eV": 0.02, "rev-vdW-DF2_prefactor_over_the_top_at_300_°C_per_s": "2.2e+13", "log10_rate_constant_per_s": {"rev-vdW-DF2": [8.5, 9.4, 10.0], "r²SCAN+rVV10": [9.4, 10.1, 10.6], "optB88-vdW": [8.3, 9.2, 9.9], "RPBE": [9.2, 9.9, 10.5], "range": [1.1, 0.9, 0.7], "range_without_RPBE": [1.1, 0.9, 0.7]}}, "backward": {"rev-vdW-DF2_zero_point_change_to_the_top_eV": -0.01, "rev-vdW-DF2_prefactor_over_the_top_at_300_°C_per_s": "2.7e+11", "log10_rate_constant_per_s": {"rev-vdW-DF2": [8.8, 9.3, 9.6], "r²SCAN+rVV10": [9.5, 9.9, 10.1], "optB88-vdW": [8.8, 9.2, 9.5], "RPBE": [6.0, 7.0, 7.6], "range": [3.5, 2.9, 2.5], "range_without_RPBE": [0.7, 0.7, 0.6]}}, "from_the_gas": {"about": "Of an ideal gas that is trapped at every collision, and then either leaves or takes this step, on 15 sites a nm².", "collisions_per_site_and_s_at_10_Pa": [6600.0, 6000.0, 5500.0], "log10_chance_per_collision": {"rev-vdW-DF2": [0.0, 0.0, 0.0], "r²SCAN+rVV10": [0.0, 0.0, 0.0], "optB88-vdW": [0.0, 0.0, 0.0], "RPBE": [-8.5, -8.1, -7.8], "range": [8.5, 8.1, 7.8], "range_without_RPBE": [0.0, 0.0, 0.0]}}}, "in_rev-vdW-DF2": {"apart": {"Al(C2H5)2(Cp)*": "Al to 3 Al and 1 Ru; C to 1 Al (×3)", "Al(C2H5)2*": "Al to 4 Al and 1 Ru; C to 1 Al", "(Cp)*": "C to 1 Al"}, "along_the_path": {"before": {"eV_against_the_top_on_the_structures_mesh": -0.17, "parting_Al1–C24_Å": 2.11, "bonded": "Al to 4 Al and 1 Ru; C to 1 Al (×2)"}, "top": {"eV_against_the_top_on_the_structures_mesh": 0.0, "parting_Al1–C24_Å": 2.57, "bonded": "Al to 4 Al and 1 Ru; C to 1 Al (×2)"}, "after": {"eV_against_the_top_on_the_structures_mesh": -0.06, "parting_Al1–C24_Å": 3.11, "bonded": "Al to 4 Al and 1 Ru; C to 1 Al (×2)"}}, "at_the_top": {"bonds_to_the_slab_Å": {"Al1–Ru(s)": [2.56], "Al1–Al(s)": [2.63, 2.7, 2.94, 2.97], "C2–Al(s)": [2.48], "C20–Al(s)": [2.44]}, "own_bonds_Å": {"Al1–C2": 2.09, "C2–C5": 1.54, "Al1–C9": 2.04, "C9–C12": 1.53, "C16–C18": 1.4, "C18–C20": 1.43, "C20–C22": 1.43, "C16–C24": 1.43, "C22–C24": 1.42}, "bader_charge_e": -0.44, "bader_charges_e": {"Al1": 1.96, "C2": -0.73, "C5": 0.03, "C9": -0.66, "C12": 0.03, "C16": -0.08, "C18": -0.1, "C20": -0.29, "C22": -0.17, "C24": -0.24}, "work_function_eV": {"clean": 3.39, "with_it": 3.34}, "d_band_centre_of_the_bonded_atoms_when_clean_eV": -1.23, "largest_move_of_a_slab_atom_Å": 0.42, "wavenumbers_cm-1": "20i 39 56 76 93 100 111 129 131 147 158 172 192 202 207 226 251 289 301 452 484 518 560 574 584 668 709 734 766 812 846 854 874 891 945 958 984 984 988 991 1029 1051 1102 1171 1179 1195 1202 1224 1331 1339 1353 1359 1379 1383 1399 1415 1437 1443 1446 1449 2780 2784 2883 2902 2917 2940 2955 2965 2989 2998 3031 3069 3103 3109 3137", "structure_Å": "Al1 0.00 0.00 1.72; C2 0.49 1.85 2.57; H3 1.36 1.53 3.16; H4 0.97 2.67 1.99; C5 -0.57 2.49 3.48; H6 -0.80 1.86 4.35; H7 -1.52 2.66 2.94; H8 -0.23 3.47 3.87; C9 -1.62 -0.61 2.80; H10 -2.59 -0.44 2.28; H11 -1.69 0.09 3.64; C12 -1.64 -2.05 3.34; H13 -0.84 -2.21 4.08; H14 -2.60 -2.30 3.82; H15 -1.49 -2.79 2.53; C16 1.80 -2.76 2.99; H17 0.96 -3.40 3.22; C18 3.11 -3.18 2.71; H19 3.46 -4.21 2.69; C20 3.92 -2.03 2.48; H21 5.02 -2.01 2.52; C22 3.10 -0.87 2.68; H23 3.46 0.15 2.78; C24 1.79 -1.33 3.00; H25 1.05 -0.73 3.56; Ru(s) 0.18 -0.18 -0.83; Al(s) 0.21 2.08 0.12; Al(s) 2.44 -0.23 0.09; Al(s) -2.10 -0.22 0.04; Al(s) 0.22 -2.43 0.03; Al(s) 4.35 -2.29 0.10"}}, "notes": ["Whatever has over nine atoms other than H is in a wider cell than the rest. Each energy is taken against its own cell's clean slab.", "No barrier was sought between the gas and its adsorbed state."], "doubts": ["Some of these results are doubtful; see the notes after them."], "notes_on_the_results": {"doubts": ["Al(C2H5)2(Cp)* has a ring that lies on the slab, and holds its Al by only one carbon, so it's well on the way to splitting."]}, "run_times": ["a search for a fragment's poses with the learned potential PET-MAD (151 atoms): 2,889 s on 16 vCPUs (AMD EPYC).", "a search for a step's saddles with the learned potential PET-MAD (151 atoms): 1,697 s on 16 vCPUs (AMD EPYC).", "rev-vdW-DF2 search for a saddle and its ends in our DFT code, with the learned potential PET-MAD choosing the steps, 2 runs (151 atoms): 1,100 to 3,184 s each on 16 vCPUs (AMD EPYC).", "rev-vdW-DF2 relaxation of a slab in our DFT code (126 atoms): 84 s on 16 vCPUs (AMD EPYC).", "rev-vdW-DF2 single point on a slab in our DFT code, with a search for lower electronic states, 3 runs (126 to 151 atoms): 52 to 442 s each on 16 vCPUs (AMD EPYC).", "r²SCAN+rVV10 single point on a slab in our DFT code, with a search for lower electronic states, 2 runs (126 to 151 atoms): 325 to 376 s each on 16 vCPUs (AMD EPYC).", "optB88-vdW single point on a slab in our DFT code, with a search for lower electronic states, 2 runs (126 to 151 atoms): 91 to 131 s each on 16 vCPUs (AMD EPYC).", "RPBE single point on a slab in our DFT code, with a search for lower electronic states, 2 runs (126 to 151 atoms): 63 to 108 s each on 16 vCPUs (AMD EPYC).", "searches for saddles and their ends with a learned potential, and not DFT (151 atoms): 30 s on one shared H100.", "rev-vdW-DF2 force constants of an adsorbate by finite differences in our DFT code, 5 runs (151 atoms): 909 to 1,362 s each on 16 vCPUs (AMD EPYC)."]}